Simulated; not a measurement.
{"formula": "Bi6ZnO8(SO4)2", "space_group": "C2", "property": "large polarons", "method": {"name": "r²SCAN, by Fröhlich's model and Feynman's solution of it, from the band masses, the Born charges and the vibrations at Γ", "program": "dft", "known_error": "In our tests on six simple semiconductors and halides, the electrons' coupling lay within 20% of the value that follows from measurements in five (listed by Devreese, arXiv:cond-mat/0004497) and was half of it in CuCl (whose measured phonon we took from memory), and holes, edges of d or f bands and compounds of Pb, Bi or Po weren't tested."}, "notes": ["Spin–orbit coupling is left out. Where an edge is made of the levels of Bi, other than s levels, it can change that carrier's mass severalfold, and the other values change with the mass.", "Masses are in electron masses, at the polar phonons' energy from each band edge, and α is the Fröhlich coupling. The model leaves out short-range forces, which can trap a carrier whatever its α.", "Here k is in the reciprocal vectors of the cell that is given.", "The remaining notes are on the crystal's structure and ground state.", "With spin–orbit coupling a gap in r²SCAN is usually too narrow, so it needn't be nearer the real one than the gap without."], "caution": "Some of these results are doubtful; see the notes after them.", "structure": {"cell": {"a": 15.268, "b": 5.613, "c": 11.163, "beta": 130.96}, "sites": [["Bi", "4c", 0.0208, 0, 0.6933], ["Bi", "4c", 0.1546, 0.5049, 0.6464], ["Bi", "4c", 0.16, 0.5799, 0.9946], ["Zn", "2a", 0, 0.0087, 0], ["S", "4c", 0.1507, 0.4595, 0.2906], ["O", "2b", 0, 0.2734, 0.5], ["O", "2b", 0, 0.7549, 0.5], ["O", "4c", 0.0696, 0.4878, 0.3207], ["O", "4c", 0.0909, 0.9307, 0.9482], ["O", "4c", 0.1167, 0.2433, 0.1903], ["O", "4c", 0.1381, 0.6706, 0.199], ["O", "4c", 0.163, 0.7319, 0.8139], ["O", "4c", 0.1727, 0.2353, 0.8168], ["O", "4c", 0.2288, 0.9341, 0.5624]], "relaxed_in": "r²SCAN", "starting_structure": "a guess, made by putting other elements into another crystal's structure, and relaxing or resizing it with learned potentials"}, "values": {"electron_frohlich_coupling": 3.05, "electron_polaron_binding_meV": 139, "electron_polaron_mass_m_e": 1.4, "hole_frohlich_coupling": 6.43, "hole_polaron_binding_meV": null, "hole_polaron_mass_m_e": null, "mean_longitudinal_polar_phonon_meV": 44}, "ground_state": {"method": "r²SCAN", "program": "dft", "energy_above_hull_meV_per_atom": 0, "magnetic_order": "none"}, "notes_on_the_results": {"notes": ["ε∞ is 4.32 and ε₀ is 23.9, and 1/ε∞ − 1/ε₀, as a mean over directions, is 0.188. The longitudinal polar modes that screen most lie between 15 and 121 meV. One mean stands for them only roughly.", "Electrons, at Γ: the conductivity mass is 0.62, and α uses ⟨√m⟩² = 0.74. Summed over the polar modes, α is 3.05, and with a mean phonon of 44 meV the length √(ħ/2mω) is 10.9 Å. The polaron is bound by 139 meV, and its mass is 1.4. With the band's anisotropy, the coupling is taken to add to the polaron's mass as α = 3.60 would in a round band. By direction and band, the masses run from about 0.43 to 3.6 or more, so one mass stands for them only roughly.", "Holes, at a point near k = (1, 0.2, −0.5): the conductivity mass is 3.0, and α uses ⟨√m⟩² = 3.4. Summed over the polar modes, α is 6.43, and with a mean phonon of 44 meV the length √(ħ/2mω) is 5.1 Å. The polaron is bound by 323 meV, and its mass is 56. With the band's anisotropy, the coupling is taken to add to the polaron's mass as α = 7.34 would in a round band. By direction and band, the masses run from about 1.8 to 9.8 or more, so one mass stands for them only roughly. The polaron's binding and mass count as no value, since so strongly coupled a carrier may well trap itself and hop, which a large polaron's model doesn't describe.", "The remaining notes are on the crystal's structure and ground state.", "Without spin–orbit coupling, a wide gap in r²SCAN of an oxide of Bi is typically within about 10% of the measured edge of absorption."]}, "run_times": {"this_property": ["r²SCAN DFPT Γ-point phonons, permittivity and Born charges with their ground state (25 atoms, 24 k-points, further k-points of its own for the field's response): 1.9 min on 16 vCPUs (Intel Xeon).", "r²SCAN DFPT Γ-point phonons with their ground state (25 atoms, 108 k-points): 4.5 min on 16 vCPUs (Intel Xeon).", "r²SCAN single point with band energies, 2 runs (25 atoms, 24 k-points): 47 s (bands at 105 k-points) and 90 s (bands at 196 k-points) on 16 vCPUs (Intel Xeon).", "Together these used 2.3 vCPU-hours."]}}